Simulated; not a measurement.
{"formula": "HfTa2Si", "space_group": "Cmcm", "property": "Bader charges", "method": {"name": "r²SCAN, with Bader's analysis of the density", "program": "our DFT code", "known_error": "In our tests on over 100 crystals, our DFT code's and VASP's mean charges of an element differed by 0.01 e in the median, and by about 0.3 e at most, in perchlorates, where our DFT code's match a calculation with all the electrons."}, "notes": ["A Bader charge is not an oxidation state: in a salt it's usually smaller, and in an alloy it also counts how the atoms share the space.", "Our own script averages the atoms' charges, and gives any maximum of the density on a bond between two like atoms of a non-metal or metalloid to those atoms.", "Electrons between the atoms, as in an electride, count as an atom's unless the density has a maximum there.", "The values leave out spin–orbit coupling."], "structure": {"cell": {"a": 3.576, "b": 9.944, "c": 8.037}, "sites": [["Hf", "4c", 0, 0.0505, 0.25], ["Ta", "8f", 0, 0.3575, 0.0476], ["Si", "4c", 0, 0.7627, 0.25]], "relaxed_in": "r²SCAN", "starting_structure": "a calculated one from the Alexandria database"}, "values": {"mean_charges_e": {"Hf": 1.3, "Ta": 0.2, "Si": -1.7}, "mean_basin_volumes_Å3": {"Hf": 15.1, "Ta": 18.8, "Si": 18.8}}, "ground_state": {"method": "r²SCAN", "program": "our DFT code", "energy_above_hull_meV_per_atom": 55, "magnetic_order": "none"}, "run_times": {"this_property": ["Our DFT code, r²SCAN single point with Bader charges (8 atoms, 600 k-points): 52 s on 4 vCPUs (AMD EPYC)."]}}